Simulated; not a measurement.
{"formula": "InSbO4", "space_group": "I4_1md", "property": "elastic stiffness", "method": {"name": "r²SCAN, from the stresses under strains of about 1% with the atoms relaxed, at 0 K", "program": "dft", "known_error": "In our tests of r²SCAN on semiconductors and insulators without moments, the bulk modulus was typically 6% from the measured one (167 crystals), and the shear modulus 4%, mostly too high (57)."}, "notes": ["The constants are the independent ones, in Voigt's notation, with x along a and y in the plane of a and b.", "The first three moduli are a polycrystal's, as Hill's means of Reuss's and Voigt's bounds, and they give the sound speeds and the Debye temperature. The hydrostatic bulk modulus is a single crystal's, in the limit of zero pressure. The minimum conductivity is Cahill's estimate of what vibrations alone would carry in the same solid fully disordered, at high temperature, and isn't the crystal's.", "An elastically stable crystal can still have unstable vibrations.", "The values leave out spin–orbit coupling.", "The remaining notes are on the crystal's structure and ground state.", "The gap of an oxide of Zn, Cd, In or tetravalent Sn in r²SCAN is often half the real one."], "caution": "Some of these results are doubtful; see the notes after them.", "structure": {"cell": {"a": 6.745, "c": 6.471}, "sites": [["In", "4a", 0, 0, 0], ["Sb", "4a", 0, 0, 0.4865], ["O", "8b", 0, 0.1925, 0.2645], ["O", "8b", 0, 0.1928, 0.7264]], "relaxed_in": "r²SCAN", "starting_structure": "a calculated one from the Open Quantum Materials Database"}, "values": {"bulk_modulus_GPa": 187, "shear_modulus_GPa": 74.8, "young_modulus_GPa": 198, "poisson_ratio": 0.32, "elastically_stable": true, "elastic_constants_GPa": {"C11": 386, "C12": 3.1, "C13": 136, "C33": 393, "C44": 83.9, "C66": 18.1}, "density_g_per_cm3": 6.78, "hydrostatic_bulk_modulus_GPa": 184, "bulk_modulus_bounds_GPa": [184, 191], "shear_modulus_bounds_GPa": [53.0, 96.5], "universal_anisotropy_index": 4.1, "bulk_over_shear_modulus": 2.5, "young_moduli_along_x_y_z_GPa": [333, 333, 298], "linear_compressibilities_along_x_y_z_per_TPa": [2.22, 2.22, 1.01], "longitudinal_sound_speed_km_per_s": 6.5, "transverse_sound_speed_km_per_s": 3.32, "mean_sound_speed_km_per_s": 3.72, "debye_temperature_K": 480, "minimum_lattice_thermal_conductivity_W_per_m_K": 1.4}, "measured": ["Measured on InSbO4 (tetragonal, P42/mnm): density 6.89 g/cm³ (calculated from lattice parameters).", "Measured on InSbO4 (monoclinic): density 6.89 g/cm³."], "ground_state": {"method": "r²SCAN", "program": "dft", "energy_above_hull_meV_per_atom": 39, "magnetic_order": "none"}, "notes_on_the_results": {"notes": ["The crystal is so anisotropic that its polycrystal's shear modulus, and what follows from that, is only a rough guide.", "The remaining notes are on the crystal's structure and ground state.", "The crystal lies 39 meV per atom above another structure of this formula, one from Alexandria in space group P2_1/c."]}, "run_times": {"this_property": ["r²SCAN relaxation in a fixed cell for the elastic constants, 2 runs (12 atoms, 5×5×5 k-mesh, 5 steps): 18 to 20 s each on 16 vCPUs (Intel Xeon).", "r²SCAN relaxation in a fixed cell for the elastic constants, 3 runs (12 atoms, 5×5×5 k-mesh): from 21 s (3 steps) to 32 s (5 steps) on 4 vCPUs (Intel Xeon), summing to 84 s.", "Together these used 16 vCPU-minutes."]}}